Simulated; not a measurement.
{"formula": "NiRhIr2", "space_group": "I-4m2", "property": "magnetic ground state among collinear orders", "method": {"name": "r²SCAN", "program": "dft", "known_error": "On metals of V to Ni other than oxides and halides in our tests, it told rightly whether a magnet has a net moment or is an antiferromagnet in 82 of 96, made strong magnets' net moments 14% too large on average, and gave moments to 13 of 22 that have no magnetic order. Its competing phases and elements may have used any of our builds. Put on one zero, their energies agreed within 0.13 meV per atom in nine of ten, but about one magnetic run in fifty ended in another state."}, "notes": ["The moments are spins alone, and a site's is that within a sphere whose radius is about 0.4 of its atom's shortest bond.", "A label such as Ir1 counts that element's sites, in the structure's order.", "The values with spin–orbit coupling rest on a further run, with no atom moved and the spins started along c. All the others leave it out.", "Moments that are too large can reverse the polarisation's sign, as they do in iron.", "In our tests r²SCAN made most magnetic metals' net moments too large, a few by over half. A weak moment can be several times too large, and even a large one may not be real."], "caution": "Some of these results are doubtful; see the notes after them.", "structure": {"cell": {"a": 3.753, "c": 7.534}, "sites": [["Ni", "2a", 0, 0, 0], ["Rh", "2c", 0, 0.5, 0.25], ["Ir", "2b", 0, 0, 0.5], ["Ir", "2d", 0, 0.5, 0.75]], "relaxed_in": "r²SCAN", "starting_structure": "a calculated one from the Alexandria database"}, "values": {"magnetic_order": "ferromagnetic", "kind_of_order_is_decided_in_this_method": false, "net_moment_μB_per_formula_unit": 1.2, "magnetisation_T": 0.26, "site_moments_μB": {"Ni": 0.71, "Rh": 0.19, "Ir1": 0.19, "Ir2": 0.16}, "spin_polarisation_at_fermi_level_percent": -12, "with_spin_orbit": {"sizes_of_spin_moments_μB": {"Ni": 0.66, "Rh": 0.18, "Ir": 0.16}, "net_spin_moment_μB_per_formula_unit": 1.11}, "without_it_on_the_same_k_points": {"sizes_of_spin_moments_μB": {"Ni": 0.7, "Rh": 0.18, "Ir": 0.17}, "net_spin_moment_μB_per_formula_unit": 1.16}, "list_of_orders": [{"order": "spins opposed in half of the Ni–Ni pairs at 3.75 Å, half at 4.61 Å and all at 5.31 Å", "energy_meV_per_magnetic_atom": -1.7}, {"order": "parallel spins", "energy_meV_per_magnetic_atom": 0}, {"order": "spins opposed in 1/4 of the Ni–Ni pairs at 3.75 Å, 1/4 at 4.61 Å and half at 5.31 Å", "energy_meV_per_magnetic_atom": 2.0}, {"order": "spins opposed in half of the Ni–Ni pairs at 3.75 Å, half at 4.61 Å and half at 5.31 Å", "energy_meV_per_magnetic_atom": 12.3}]}, "ground_state": {"method": "r²SCAN", "program": "dft", "energy_above_hull_meV_per_atom": 17}, "notes_on_the_results": {"notes": ["By their coarse meshes of k-points, the list's energies can be several meV off.", "The polarisation is averaged over about 0.1 eV, and is negative since it favours the minority spin.", "The magnetic order is undecided, since the lowest states are too close to rank with confidence. One of them has opposed spins and no net moment, and the values are for another.", "This is the lowest state found from eight collinear starts. The list's distances and energies, per Ni, are from rougher runs with fewer k-points, on the structure relaxed from parallel spins. With the two compared states relaxed and with the full k-points, the best other state lies 0.5 meV per Ni higher. The list leaves out further states, from +16.0 up."]}}